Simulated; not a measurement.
{"formula": "Tl3Sc2CrSe6", "space_group": "C2/m", "property": "magnetic ground state among collinear orders", "method": {"name": "r²SCAN+rVV10", "program": "dft", "known_error": "On insulators without a U in our tests, it told rightly whether a magnet has a net moment or is an antiferromagnet in 124 of 135, missed measured ordered moments by 0.4 μB on average, and gave an order to 9 of 22 that really have none. Its competing phases and elements may have used any of our builds. Put on one zero, their energies agreed within 0.13 meV per atom in nine of ten, but about one magnetic run in fifty ended in another state."}, "notes": ["The moments are spins alone, and a site's is that within a sphere whose radius is about 0.4 of its atom's shortest bond.", "A label such as Se1 counts that element's sites, in the structure's order.", "The values with spin–orbit coupling rest on a further run, with no atom moved and the spins started along c. All the others leave it out."], "caution": "Some of these results are doubtful; see the notes after them.", "values": {"magnetic_order": "antiferromagnetic", "kind_of_order_is_decided_in_this_method": true, "net_moment_μB_per_formula_unit": 0.0, "site_moments_μB": {"Cr": [2.94, -2.94], "Se1": [0.03, -0.03]}, "with_spin_orbit": {"sizes_of_spin_moments_μB": {"Cr": 2.94}}, "without_it_on_the_same_k_points": {"sizes_of_spin_moments_μB": {"Cr": 2.94}}, "list_of_orders": [{"order": "the ground state's order (spins opposed in 2/3 of the Cr–Cr pairs at 6.71 Å and all at 7.96 Å)", "energy_meV_per_magnetic_atom": -1.5}, {"order": "parallel spins", "energy_meV_per_magnetic_atom": 0}, {"order": "spins opposed in 2/3 of the Cr–Cr pairs at 6.71 Å and none at 7.96 Å", "energy_meV_per_magnetic_atom": 0.4}, {"order": "spins opposed in none of the Cr–Cr pairs at 6.71 Å and all at 7.96 Å", "energy_meV_per_magnetic_atom": 1.7}]}, "structure": {"cell": {"a": 6.704, "b": 11.615, "c": 7.963, "beta": 106.25}, "sites": [["Tl", "2a", 0, 0, 0], ["Tl", "4g", 0, 0.327, 0], ["Sc", "4h", 0, 0.1664, 0.5], ["Cr", "2d", 0, 0.5, 0.5], ["Se", "4i", 0.2455, 0, 0.6954], ["Se", "8j", 0.2227, 0.3404, 0.6894]], "relaxed_in": "r²SCAN+rVV10", "starting_structure": "a calculated one from the Alexandria database"}, "ground_state": {"method": "r²SCAN+rVV10", "program": "dft", "energy_above_hull_meV_per_atom": 20}, "notes_on_the_results": {"notes": ["By their coarse meshes of k-points, the list's energies can be several meV off.", "Spins are opposed in 2/3 of the Cr–Cr pairs at 6.71 Å and in all at 7.96 Å. With its spins parallel, the net moment is 3.00 μB per formula unit, which counts the spin outside the spheres too.", "This is the lowest state found from seven collinear starts. The list's distances and energies, per Cr, are from rougher runs with fewer k-points, on the structure relaxed from parallel spins. With the full k-points, and relaxed only where that promised a gain, this state lies 1.5 meV per Cr below parallel spins. Relaxing this order promised next to no gain, so its structure is the one to which the parallel start relaxed. The list leaves out the state without moments, which lies at +2662.", "The ground state's band edges weren't searched for again with spin–orbit coupling, so its gap with that may be too wide.", "Calculated moments can open a gap as narrow as this crystal's in one that is really a metal, as r²SCAN's do in TaSe₂, though a real gap may also be wider."]}}